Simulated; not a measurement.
{"formula": "In4AsP3", "space_group": "P-43m", "property": "a dopant's or impurity's charge states, levels and formation energy", "of": {"defect": "Sn on P's site"}, "series": ["Guests on P's site in In4AsP3 (P-43m)", "Sn on P's site in different crystals"], "results": {"r²SCAN+rVV10": {"method": {"name": "r²SCAN+rVV10 supercell at one k-point, searched from several starting structures in PBEsol, corrected for its size, and set against HSE06's band edges, with the energies of the states that are stable or nearly so from a larger supercell of 96 atoms at four k-points", "program": "VASP 6.6.1 for the supercells and the alignment of the band edges, and our DFT code for the host's permittivities, gap in HSE06 and competing phases, with our own scripts for the search, the relaxations and the size correction", "known_error": "As it's run here, 23 levels of single acceptors were 0.20 eV from measured ones on average, or 48% of their mean depth, and mostly too deep. It gave no value for 1 more, which may be the harder ones. The tests of the method as it's run here weren't blind: the calculation, and our rules for which values count, were refined after results on those cases had been seen, though nothing was fitted to them. With earlier builds and no larger supercell, a blind test missed our pass mark on 15 acceptors, whose depths were 0.20 eV from measured ones on average (75% of the mean depth), and mostly too large. Formation energies were checked only for 8 interstitial 3d metals in Si, and were 0.43 eV (16%) from measured ones on average, and mostly too low.", "formation_energies": "They are VASP's, all shifted by under 0.01 eV, which is our DFT code's difference from it on single points at a charge of −1, each with its own elements. That is because VASP's PAW files here are lighter."}, "values": {"host_band_gap_in_HSE06_eV": 1.15, "stable_charges": [1, 0, -1], "transition_levels": [{"charges": "+1/0", "above_valence_band_eV": 0.23, "below_conduction_band_eV": 0.92}, {"charges": "0/-1", "above_valence_band_eV": 0.52, "below_conduction_band_eV": 0.63}], "formation_energy_with_fermi_level_at_valence_band_top_eV": {"+1": 1.06, "0": 1.29, "-1": 1.81}, "formation_energy_with_fermi_level_in_mid_gap_eV": 1.24, "growth_for_these_energies": {"favours_the_defect": "most", "chemical_potentials_from_elements_at_0_K_eV": {"Sn": 0.0, "P": -0.7}, "in_equilibrium_with": ["elemental In", "elemental Sn", "solid InP from the Materials Project"]}, "unpaired_electrons": {"+1": 2, "0": 1, "-1": 0}, "capture_of_a_carrier": {"check_of_the_relaxation_energy": {"method": "r²SCAN+rVV10 in VASP, on its own structures, corrected for each cell's size", "in_the_first_supercell_at_one_k_point_eV": 0.23, "in_96_atoms_with_four_k_points_eV": 0.17, "note": "If the defect's level is nearly degenerate, those four can hide a real Jahn–Teller distortion, and that cell's value may itself be too low."}, "doubt": "In r²SCAN+rVV10 a larger supercell with four k-points makes the relaxation energy 26% lower. If the defect's level is nearly degenerate, those four can hide a real Jahn–Teller distortion, and that cell's value may itself be too low. Neither cell's value is known to be right. This capture's own is the first cell's, so it and the distance, Huang–Rhys factor, barrier and emission that go with it can't be trusted. The zero-phonon line doesn't depend on it.", "charge_before": 0, "captures": "electron", "zero_phonon_line_eV": 0.63, "relaxation_energy_eV": 0.23, "mean_phonon_energy_meV": 20, "huang_rhys_factor": null, "classical_barrier_to_nonradiative_capture_eV": null, "emission_peak_if_radiative_eV": null, "emission_width_at_300_K_eV": null}}, "bader_charges": {"method": "Bader's partition of r²SCAN+rVV10's density in our DFT code, on VASP's structures and spins, in units of e. They are usually much smaller than formal charges.", "by_the_cell's_charge": {"+1": {"guest": -0.16, "atom_that_it_replaces": -0.96, "nearest_neighbours": [{"element": "In", "count": 4, "mean_charge": 0.76, "in_the_perfect_crystal": 0.93}]}, "0": {"guest": -0.26, "atom_that_it_replaces": -0.96, "nearest_neighbours": [{"element": "In", "count": 4, "mean_charge": 0.72, "in_the_perfect_crystal": 0.93}]}, "−1": {"guest": -0.34, "atom_that_it_replaces": -0.96, "nearest_neighbours": [{"element": "In", "count": 4, "mean_charge": 0.69, "in_the_perfect_crystal": 0.93}]}}}, "second_code": {"method": "Our DFT code repeated the stable states in r²SCAN+rVV10 as single points on VASP's structures and spins, with its own PAW files and its own energies of the elements. It then searched each for a lower electronic state, with the spin free and the atoms held. The structures, the band edges, any change in a larger supercell and any hydrogen-like estimate are taken from the first calculation, so those aren't checked.", "levels_above_valence_band": {"(+1/0)": {"VASP_eV": 0.23, "dft_eV": 0.23, "difference_as_percent_of_the_gap": -0.2}, "(0/−1)": {"VASP_eV": 0.52, "dft_eV": 0.51, "difference_as_percent_of_the_gap": -0.4}}, "formation_energy_from_the_elements_in_mid_gap": {"VASP_eV": 1.94, "dft_eV": 1.94, "difference_as_percent": 0.0}, "search_by_charge": {"+1": "It found no state more than 0.05 eV lower.", "0": "It found no state more than 0.05 eV lower.", "−1": "It found no state more than 0.05 eV lower."}}, "g0w0": {"method": "Our DFT code ran G₀W₀ from r²SCAN, without spin–orbit coupling, on the host's own cell, with a k-mesh of 3×3×3, and on the defect's closed shells, with the supercell's 48 sites and one k-point. A closed shell's quasiparticle gives the level with the atoms held, and our own code corrects that for the cell's size, taking its charge as a point. VASP's energy of the relaxation that follows is added where an electron leaves, and subtracted where one arrives. A level that takes several electrons at once is the mean of its steps. These levels weren't converged in the cell's size or checked against measurements, and a d or f level can depend strongly on the functional from which G₀W₀ starts.", "host's_gap_eV": 1.13, "levels": {"(0/−1)": {"r²SCAN+rVV10's_level_as_percent_of_HSE06's_gap": 45, "G₀W₀'s_level_above_its_valence_band_eV": 0.49, "as_percent_of_its_gap": 43, "steps": [{"from_charge": -1, "to_charge": 0, "G₀W₀'s_level_with_the_atoms_held_eV": 0.25, "r²SCAN+rVV10's_relaxation_energy_eV": 0.17, "change_in_a_larger_supercell_eV": 0.07}]}}}}, "HSE06": {"method": {"name": "HSE06 supercell at one k-point, with the atoms relaxed from where r²SCAN+rVV10 left them after a search in PBEsol, and corrected for its size, with r²SCAN+rVV10's changes of energy in a larger supercell of 96 atoms at four k-points", "program": "Our DFT code, after the semilocal runs in VASP 6.6.1, with our own scripts for the search, the relaxations and the size correction", "known_error": "As it's run here, 22 levels of single acceptors were 0.12 eV from measured ones on average, or 29% of their mean depth. It gave no value for 2 more, which may be the harder ones. The tests of the method as it's run here weren't blind: the calculation, and our rules for which values count, were refined after results on those cases had been seen, though nothing was fitted to them."}, "values": {"host_band_gap_eV": 1.15, "stable_charges": [1, 0, -1], "transition_levels": [{"charges": "+1/0", "above_valence_band_eV": 0.19, "below_conduction_band_eV": 0.95}, {"charges": "0/-1", "above_valence_band_eV": 0.47, "below_conduction_band_eV": 0.67}], "capture_of_a_carrier": {"check_of_the_relaxation_energy": {"method": "r²SCAN+rVV10 in VASP, on its own structures, corrected for each cell's size", "in_the_first_supercell_at_one_k_point_eV": 0.23, "in_96_atoms_with_four_k_points_eV": 0.17, "note": "If the defect's level is nearly degenerate, those four can hide a real Jahn–Teller distortion, and that cell's value may itself be too low."}, "doubt": "In r²SCAN+rVV10 a larger supercell with four k-points makes the relaxation energy 26% lower. If the defect's level is nearly degenerate, those four can hide a real Jahn–Teller distortion, and that cell's value may itself be too low. Neither cell's value is known to be right. This capture's own is the first cell's, so it and the distance, Huang–Rhys factor, barrier and emission that go with it can't be trusted. The zero-phonon line doesn't depend on it.", "charge_before": 0, "captures": "electron", "zero_phonon_line_eV": 0.67, "relaxation_energy_eV": 0.23, "mean_phonon_energy_meV": 20, "huang_rhys_factor": null, "classical_barrier_to_nonradiative_capture_eV": null, "emission_peak_if_radiative_eV": null, "emission_width_at_300_K_eV": null}}}, "DD-RSH-CAM": {"method": {"name": "DD-RSH-CAM supercell at one k-point, with the atoms relaxed from where r²SCAN+rVV10 left them after a search in PBEsol, and corrected for its size, with r²SCAN+rVV10's changes of energy in a larger supercell of 96 atoms at four k-points", "program": "Our DFT code, after the semilocal runs in VASP 6.6.1, with our own scripts for the search, the relaxations and the size correction", "known_error": "As it's run here, 20 levels of single acceptors were 0.53 eV from measured ones on average, or 122% of their mean depth, and mostly too deep. We count that as a miss. It gave no value for 4 more, which may be the harder ones. The tests of the method as it's run here weren't blind: the calculation, and our rules for which values count, were refined after results on those cases had been seen, though nothing was fitted to them."}, "values": {"host_band_gap_eV": 1.18, "stable_charges": [1, 0, -1], "transition_levels": [{"charges": "+1/0", "above_valence_band_eV": 0.26, "below_conduction_band_eV": 0.92}, {"charges": "0/-1", "above_valence_band_eV": 0.54, "below_conduction_band_eV": 0.64}], "capture_of_a_carrier": {"check_of_the_relaxation_energy": {"method": "r²SCAN+rVV10 in VASP, on its own structures, corrected for each cell's size", "in_the_first_supercell_at_one_k_point_eV": 0.23, "in_96_atoms_with_four_k_points_eV": 0.17, "note": "If the defect's level is nearly degenerate, those four can hide a real Jahn–Teller distortion, and that cell's value may itself be too low."}, "doubt": "In r²SCAN+rVV10 a larger supercell with four k-points makes the relaxation energy 26% lower. If the defect's level is nearly degenerate, those four can hide a real Jahn–Teller distortion, and that cell's value may itself be too low. Neither cell's value is known to be right. This capture's own is the first cell's, so it and the distance, Huang–Rhys factor, barrier and emission that go with it can't be trusted. The zero-phonon line doesn't depend on it.", "charge_before": 0, "captures": "electron", "zero_phonon_line_eV": 0.64, "relaxation_energy_eV": 0.21, "mean_phonon_energy_meV": 20, "huang_rhys_factor": null, "classical_barrier_to_nonradiative_capture_eV": null, "emission_peak_if_radiative_eV": null, "emission_width_at_300_K_eV": null}}}}, "formation_energy_from_the_elements_in_mid_gap": {"about": "The guest comes from its element at 0 K, and any atom that it replaces returns to its own, so no compound limits their chemical potentials. The Fermi level is in the middle of HSE06's gap, and each method has its own lowest charge there. The elements have r²SCAN's structures and magnetic orders in each method, but for weak moments and moves worth under 0.05 eV, and any change that r²SCAN found in a larger supercell is added in each. Unless it's noted otherwise, the r²SCAN and rev-vdW-DF2 values are VASP's, shifted by our DFT code's difference from it on single points in r²SCAN. The HSE06 value comes from the same code and supercells as its levels, with no dispersion forces. The rev-vdW-DF2 value comes from single points in VASP on r²SCAN's structures and spins, at each charge within 0.5 eV of the lowest in r²SCAN. HSE06's and rev-vdW-DF2's formation energies haven't been checked against measurements.", "r²SCAN+rVV10": {"program": "VASP, shifted towards our DFT code", "charge": -1, "energy_eV": 1.94}, "HSE06": {"program": "our DFT code", "charge": -1, "energy_eV": 2.05, "by_charge_with_fermi_level_at_valence_band_top_eV": {"+1": 1.96, "0": 2.15, "−1": 2.62}}, "rev-vdW-DF2": {"program": "VASP, shifted towards our DFT code", "charge": -1, "energy_eV": 1.8}, "agreement": {"on_the_sign": "they agree", "spread_eV": 0.25, "spread_as_percent_of_the_mean_size": 13}}, "explaining_quantities": {"about": "These are for the first supercell, and the charges that came out stable, except those whose energy is only an estimate. Each functional relaxes from the last one's structure, and stops once it's predicted to gain under 8 meV more (16 in r²SCAN, after its first step), so distances may be a few hundredths of an Å off its own minimum, or still the last one's. One k-point can split bonds that should be equal, by as much as 6% for a soft centre in a narrow gap, and so a splitting of that size doesn't show a real distortion. A guest's move off its site may be false too. Orbitals are Kohn–Sham ones at the supercell's one k-point, which misses the band edges, and count from that functional's own valence-band top with no correction for the cell's charge, so they aren't transition levels. The nearest atoms needn't all be bonded.", "host_band_edges_on_r²SCAN+rVV10's_structure_with_the_mean_potentials_aligned": {"r²SCAN+rVV10": {"valence_band_top_eV": 0.0, "conduction_band_bottom_eV": 0.81}, "HSE06": {"valence_band_top_eV": -0.21, "conduction_band_bottom_eV": 0.93}}, "host_static_permittivity_in_r²SCAN_principal_values": [13.2, 13.2, 13.2], "r²SCAN+rVV10": {"moments_and_shares": "within VASP's atomic spheres", "nearest_atoms_of_the_replaced_atom_Å": {"In": [2.56, 2.56, 2.56, 2.56]}, "by_charge": {"+1": {"nearest_atoms_Å": {"In": [2.8, 2.81, 2.84, 2.85]}, "guest_off_its_site_Å": 0.01, "largest_move_of_a_host_atom_Å": 0.31, "the_cell's_moment_μB": 2, "moment_on_the_guest_μB": 0.42, "highest_filled_orbital": {"eV": -0.31, "percent_on_the_guest": 27}, "lowest_empty_orbital": {"eV": 0.22, "percent_on_the_guest": 30}}, "0": {"nearest_atoms_Å": {"In": [2.74, 2.74, 2.77, 2.77]}, "guest_off_its_site_Å": 0.03, "largest_move_of_a_host_atom_Å": 0.24, "the_cell's_moment_μB": 1, "moment_on_the_guest_μB": 0.21, "highest_filled_orbital": {"eV": -0.05, "percent_on_the_guest": 26}, "lowest_empty_orbital": {"eV": 0.29, "percent_on_the_guest": 30}}, "-1": {"nearest_atoms_Å": {"In": [2.7, 2.7, 2.7, 2.71]}, "guest_off_its_site_Å": 0.0, "largest_move_of_a_host_atom_Å": 0.15, "the_cell's_moment_μB": 0, "highest_filled_orbital": {"eV": 0.04, "percent_on_the_guest": 27}, "lowest_empty_orbital": {"eV": 2.14, "percent_on_the_guest": 0}}}}, "HSE06": {"moments_and_shares": "Hirshfeld's and Voronoi's, in our DFT code", "nearest_atoms_of_the_replaced_atom_Å": {"In": [2.56, 2.56, 2.56, 2.56]}, "by_charge": {"+1": {"no_atom_moved_in_this_functional": true, "nearest_atoms_Å": {"In": [2.8, 2.81, 2.84, 2.85]}, "guest_off_its_site_Å": 0.01, "largest_move_of_a_host_atom_Å": 0.31, "the_cell's_moment_μB": 2, "moment_on_the_guest_μB": 0.66, "highest_filled_orbital": {"eV": -0.31, "percent_on_the_guest": 20}, "lowest_empty_orbital": {"eV": 0.53, "percent_on_the_guest": 28}}, "0": {"no_atom_moved_in_this_functional": true, "nearest_atoms_Å": {"In": [2.74, 2.74, 2.77, 2.77]}, "guest_off_its_site_Å": 0.03, "largest_move_of_a_host_atom_Å": 0.24, "the_cell's_moment_μB": 1, "moment_on_the_guest_μB": 0.32, "highest_filled_orbital": {"eV": -0.03, "percent_on_the_guest": 24}, "lowest_empty_orbital": {"eV": 0.6, "percent_on_the_guest": 28}}, "-1": {"no_atom_moved_in_this_functional": true, "nearest_atoms_Å": {"In": [2.7, 2.7, 2.7, 2.71]}, "guest_off_its_site_Å": 0.0, "largest_move_of_a_host_atom_Å": 0.15, "the_cell's_moment_μB": 0, "highest_filled_orbital": {"eV": 0.04, "percent_on_the_guest": 24}, "lowest_empty_orbital": {"eV": 2.55, "percent_on_the_guest": 0}}}}, "DD-RSH-CAM": {"moments_and_shares": "Hirshfeld's and Voronoi's, in our DFT code", "nearest_atoms_of_the_replaced_atom_Å": {"In": [2.56, 2.56, 2.56, 2.56]}, "by_charge": {"+1": {"no_atom_moved_in_this_functional": true, "nearest_atoms_Å": {"In": [2.8, 2.81, 2.84, 2.85]}, "guest_off_its_site_Å": 0.01, "largest_move_of_a_host_atom_Å": 0.31, "the_cell's_moment_μB": 2, "moment_on_the_guest_μB": 0.66, "highest_filled_orbital": {"eV": -0.29, "percent_on_the_guest": 26}, "lowest_empty_orbital": {"eV": 0.61, "percent_on_the_guest": 28}}, "0": {"no_atom_moved_in_this_functional": true, "nearest_atoms_Å": {"In": [2.74, 2.74, 2.77, 2.77]}, "guest_off_its_site_Å": 0.03, "largest_move_of_a_host_atom_Å": 0.24, "the_cell's_moment_μB": 1, "moment_on_the_guest_μB": 0.32, "highest_filled_orbital": {"eV": -0.01, "percent_on_the_guest": 24}, "lowest_empty_orbital": {"eV": 0.69, "percent_on_the_guest": 28}}, "-1": {"no_atom_moved_in_this_functional": true, "nearest_atoms_Å": {"In": [2.7, 2.7, 2.7, 2.71]}, "guest_off_its_site_Å": 0.0, "largest_move_of_a_host_atom_Å": 0.15, "the_cell's_moment_μB": 0, "highest_filled_orbital": {"eV": 0.06, "percent_on_the_guest": 25}, "lowest_empty_orbital": {"eV": 2.58, "percent_on_the_guest": 0}}}}}, "structure": {"host": {"relaxed_in": "r²SCAN+rVV10", "relaxed_by": "our DFT code", "cell": {"a": 5.934}, "sites": [["In", "4e", 0.2539, 0.2539, 0.2539], ["As", "1a", 0, 0, 0], ["P", "3c", 0, 0.5, 0.5]], "starting_structure": "an ordered model of a disordered alloy, made by putting other elements into a structure from the Materials Project or the Crystallography Open Database and relaxing it with the learned potential PET-OMat"}, "defect_in_r²SCAN+rVV10": {"supercell_vectors_Å": [[-5.934, -5.934, 5.934], [-5.934, 5.934, 5.934], [-5.934, 0.0, -11.868]], "the_16_nearest_atoms_from_the_guest_by_charge_Å": {"+1": [["In", 1.75, -1.54, -1.55], ["In", -1.75, -1.54, 1.56], ["In", -1.77, 1.58, -1.56], ["In", 1.77, 1.58, 1.57], ["As", -0.02, -2.92, -2.92], ["As", 0.02, -2.92, 2.93], ["As", -0.02, 2.95, -2.94], ["As", 0.02, 2.95, 2.95], ["P", 3.05, -0.03, 3.02], ["P", -3.06, -0.02, -3.01], ["P", 3.05, 3.03, -0.04], ["P", 3.06, -3.02, 0.0], ["P", -3.07, -3.02, 0.0], ["P", -3.05, 3.03, 0.04], ["P", 3.07, 0.02, -3.02], ["P", -3.07, 0.02, 3.02]], "0": [["In", 1.63, -1.51, -1.6], ["In", 1.64, 1.49, 1.62], ["In", -1.72, 1.47, -1.6], ["In", -1.71, -1.51, 1.58], ["As", -0.04, 2.94, -2.97], ["As", -0.03, -2.97, 2.96], ["P", 2.98, 2.97, 0.01], ["As", 0.0, 2.97, 3.0], ["P", 2.98, -2.99, -0.02], ["As", -0.03, -2.99, -2.99], ["P", -3.03, 2.97, 0.0], ["P", -3.04, -3.0, 0.0], ["P", 3.05, -0.01, -3.04], ["P", 3.03, -0.04, 3.06], ["P", -3.09, 0.0, 3.03], ["P", -3.09, -0.05, -3.06]], "-1": [["In", 1.59, -1.56, -1.53], ["In", -1.59, -1.56, 1.53], ["In", -1.59, 1.54, -1.55], ["In", 1.59, 1.54, 1.55], ["P", -3.01, -0.02, 2.99], ["P", 3.01, -0.02, -2.99], ["P", -3.01, 3.01, -0.02], ["As", 0.01, 3.02, 3.01], ["As", -0.01, 3.02, -3.01], ["P", 3.01, 3.02, 0.02], ["P", 3.01, 0.0, 3.02], ["P", -3.01, 0.0, -3.02], ["As", 0.01, -3.03, -3.02], ["As", -0.01, -3.03, 3.02], ["P", 3.02, -3.03, -0.01], ["P", -3.02, -3.03, 0.01]]}}}, "notes": {"on all the methods": ["Charges from +3 to −3 were calculated, in a supercell of 48 atoms whose images lie 10.3 Å apart. There, at one mean-value k-point, away from Γ, VASP relaxed 49 defect structures with PBEsol, and then, with r²SCAN+rVV10, the best at each charge that the defect held. A relaxation stops, often at its first step in the second functional, once it is predicted to gain under 4 meV more in the first or 8 meV in the second (16 after its first step), and that gain is counted. One that runs out of steps may have up to 50 meV left. The size correction (after Kumagai and Oba) uses a static permittivity of 13.2. Of the structures in PBEsol, 24 began from random distortions, at charges of +2, +1, 0 and −1. Where PBEsol left other forms near the best there, the lowest few were relaxed in r²SCAN+rVV10 too. That stage found no clearly lower state that is counted.", "Only the nearest neighbours are listed, so longer bonds may be left out.", "Every value leaves out spin–orbit coupling, which in r²SCAN+rVV10 narrows the host's gap by 0.05 eV (6%).", "The host was relaxed with its symmetry kept. On a coarser k-mesh that both codes took, VASP's gap with the supercell's PAW files differs from our DFT code's in HSE06 by −0.004 eV (−0.3%), and in DD-RSH-CAM by −0.033 eV (−2.8%).", "DD-RSH-CAM's share of exact exchange comes from the electronic permittivity in r²SCAN, and wasn't made self-consistent. Fitted to the screening in the random-phase approximation on r²SCAN's bands, its inverse range is 1.20 Å⁻¹.", "The search can still miss a lower structure. In 91 settled defects of a random sample, twelve further random starting structures at each charge that they held lowered the least energy at some Fermi level by over 0.1 eV in 11, in r²SCAN's first supercell. The median of those falls was 0.4 eV (17% of the gap), and the largest 1.9 eV. Counting unstable charges too, 27 of 424 states fell by over 0.1 eV. This record's values include no such further random structures.", "To scale any error here, 0.1 eV is 8.7% of this crystal's gap in HSE06. The tests and other runs of ours that the methods' notes cite mostly used earlier builds of the programs."], "on r²SCAN+rVV10": ["Aligned by the mean electrostatic potential, HSE06's valence-band top lies 0.21 eV below r²SCAN+rVV10's, and its conduction-band bottom 0.12 eV above r²SCAN+rVV10's, whose gap is 0.81 eV with the supercell's settings. Unless it is said below, a deep level stays put while those edges move, so its depth changes by that edge's shift.", "With r²SCAN+rVV10, VASP also relaxed the states that are stable or nearly so in a larger supercell, of 96 atoms whose images lie 14.5 Å apart, and corrected them likewise. That changed their energies by −0.10 eV at +1, −0.04 eV at 0 and +0.03 eV at −1. In that cell they and the perfect crystal were last relaxed with four k-points in place of one, which by itself changed their energies by up to 0.07 eV. The results include those changes, while the structures and the relaxation that follows a capture are the first cell's. Any other charge takes the change of the nearest one that was repeated. Counting from the valence-band top, the first cell alone gave (+1/0) at 0.17 eV; (0/−1) at 0.45 eV.", "At a charge of −1, it has 4 In at 2.70 Å, where P had 4 In at 2.56 Å. At a charge of 0, with one unpaired electron and 36% of the atoms' spin on one Sn, it has 4 In at 2.74 to 2.77 Å, where P had 4 In at 2.56 Å. At a charge of +1, with two unpaired electrons and 36% of the atoms' spin on one Sn, it has 4 In at 2.80 to 2.85 Å, where P had 4 In at 2.56 Å.", "These energies put the crystal 4 meV per atom above its competing phases of other formulas, which is within the functional's error, so it is taken as level with them, which narrows the chemical potentials' range or fixes them.", "At a charge of 0 the defect can capture an electron from the conduction-band bottom, which frees 0.63 eV. The atoms then move, by 3.5 amu^½ Å in mass-weighted distance, and give 0.23 eV to phonons. Of that relaxation, 0.05 eV is the correction for the cell's size, mostly for the ions' polarisation beyond it. The motion and its forces are only those within the cell. By the forces that set off that motion, the phonons' mean energy is 20 meV. Any error in HSE06's gap passes into these energies. In our tests of an earlier version of this method in GaN, emission peaks were 0.15 to 0.9 eV too low, or 4 to 26% of its gap. In r²SCAN+rVV10 a larger supercell with four k-points makes the relaxation energy 26% lower. If the defect's level is nearly degenerate, those four can hide a real Jahn–Teller distortion, and that cell's value may itself be too low. Neither cell's value is known to be right. This capture's own is the first cell's, so it and the distance, Huang–Rhys factor, barrier and emission that go with it can't be trusted. The zero-phonon line doesn't depend on it.", "These numbers aren't settled, and are only for information. With the Fermi level at the valence-band top, the formation energy came out at 1.96 eV at a charge of +3.", "The chemical potentials rest on energies at 0 K in r²SCAN+rVV10, by our DFT code, of the elements, the host and any competing phases, each relaxed within its symmetry and searched for lower magnetic states in small cells. Those phases were picked from lists of known and predicted crystals by earlier calculations and learned potentials' estimates, so one may have been missed. Unmeasured cells that seem to be only the host with a little of the guest weren't counted."], "on HSE06": ["Our DFT code then relaxed the perfect cell and six of the defect's structures in HSE06, on the same lattice but without dispersion forces. The perfect cell's atoms hardly moved. The valence-band top and the gap of 1.15 eV are HSE06's by our DFT code for the crystal's own cell, whose atoms were relaxed likewise, but on a k-mesh and with its symmetry kept. That hardly changed the gap.", "At each structure's end our DFT code searched for a lower electronic state, with the net spin free. The atoms were held in that search, so it can miss a state that is lower only once they have moved. At a charge of +3 the state that counts is that search's, with no net spin, and lies 0.17 eV below the state with two unpaired electrons from which the search began, which is part of its gain on relaxing.", "With r²SCAN+rVV10, VASP also relaxed the states that are stable or nearly so in a larger supercell, of 96 atoms whose images lie 14.5 Å apart, and corrected them likewise. That changed their energies by −0.10 eV at +1, −0.04 eV at 0 and +0.03 eV at −1. In that cell they and the perfect crystal were last relaxed with four k-points in place of one, which by itself changed their energies by up to 0.07 eV. HSE06 wasn't run in that cell, and its energies at those charges are given the same changes. Any other charge takes the change of the nearest one that was repeated.", "As the Fermi level rises through the gap, the defect's charge goes from +1 to 0, then −1. (+1/0) lies 0.19 eV above the valence-band top and 0.95 eV below the conduction-band bottom. (0/−1) lies 0.47 eV above the valence-band top and 0.67 eV below the conduction-band bottom.", "Counting from the valence-band top, the study from r²SCAN+rVV10's energies, in the same gap, has (+1/0) at 0.23 eV; (0/−1) at 0.52 eV.", "At a charge of −1, it has 4 In at 2.70 Å, where P had 4 In at 2.56 Å. At a charge of 0, with one unpaired electron and 32% of the atoms' spin on one Sn, it has 4 In at 2.74 to 2.77 Å, where P had 4 In at 2.56 Å. At a charge of +1, with two unpaired electrons and 33% of the atoms' spin on one Sn, it has 4 In at 2.80 to 2.85 Å, where P had 4 In at 2.56 Å.", "The defect's own relaxation in HSE06 gained 0.20 eV at +3, 0.02 eV at +2, 0.00 eV at +1, 0.00 eV at 0 and 0.00 eV at −1.", "At a charge of 0 the defect can capture an electron from the conduction-band bottom, which frees 0.67 eV. The atoms then move, by 3.5 amu^½ Å in mass-weighted distance, and give 0.23 eV to phonons. Of that relaxation, 0.04 eV is the correction for the cell's size, mostly for the ions' polarisation beyond it. The motion and its forces are only those within the cell. By the forces that set off that motion, the phonons' mean energy is 20 meV. Any error in HSE06's gap passes into these energies. This hybrid's light, as it's calculated here, wasn't checked against measurement. In r²SCAN+rVV10 a larger supercell with four k-points makes the relaxation energy 26% lower. If the defect's level is nearly degenerate, those four can hide a real Jahn–Teller distortion, and that cell's value may itself be too low. Neither cell's value is known to be right. This capture's own is the first cell's, so it and the distance, Huang–Rhys factor, barrier and emission that go with it can't be trusted. The zero-phonon line doesn't depend on it."], "on DD-RSH-CAM": ["Our DFT code then relaxed the perfect cell and six of the defect's structures in DD-RSH-CAM, on the same lattice but without dispersion forces. The perfect cell's atoms hardly moved. The valence-band top and the gap of 1.18 eV are DD-RSH-CAM's by our DFT code for the crystal's own cell, whose atoms were relaxed likewise, but on a k-mesh and with its symmetry kept. That hardly changed the gap. DD-RSH-CAM's share of exact exchange falls from 100% at short range to 10% at long range, which is the inverse of the crystal's electronic permittivity, and is half way between at 0.4 Å.", "At each structure's end our DFT code searched for a lower electronic state, with the net spin free. The atoms were held in that search, so it can miss a state that is lower only once they have moved. At a charge of +3 the state that counts is that search's, with no net spin, and lies 0.20 eV below the state with two unpaired electrons from which the search began, which is part of its gain on relaxing.", "With r²SCAN+rVV10, VASP also relaxed the states that are stable or nearly so in a larger supercell, of 96 atoms whose images lie 14.5 Å apart, and corrected them likewise. That changed their energies by −0.10 eV at +1, −0.04 eV at 0 and +0.03 eV at −1. In that cell they and the perfect crystal were last relaxed with four k-points in place of one, which by itself changed their energies by up to 0.07 eV. DD-RSH-CAM wasn't run in that cell, and its energies at those charges are given the same changes. Any other charge takes the change of the nearest one that was repeated.", "As the Fermi level rises through the gap, the defect's charge goes from +1 to 0, then −1. (+1/0) lies 0.26 eV above the valence-band top and 0.92 eV below the conduction-band bottom. (0/−1) lies 0.54 eV above the valence-band top and 0.64 eV below the conduction-band bottom.", "Counting from the valence-band top, the study from r²SCAN+rVV10's energies, in HSE06's gap of 1.1 eV, has (+1/0) at 0.23 eV; (0/−1) at 0.52 eV. That puts (+1/0) 0.92 eV and (0/−1) 0.63 eV below HSE06's conduction-band bottom.", "At a charge of −1, it has 4 In at 2.70 Å, where P had 4 In at 2.56 Å. At a charge of 0, with one unpaired electron and 32% of the atoms' spin on one Sn, it has 4 In at 2.74 to 2.77 Å, where P had 4 In at 2.56 Å. At a charge of +1, with two unpaired electrons and 33% of the atoms' spin on one Sn, it has 4 In at 2.80 to 2.85 Å, where P had 4 In at 2.56 Å.", "The defect's own relaxation in DD-RSH-CAM gained 0.22 eV at +3, 0.01 eV at +2, 0.00 eV at +1, 0.00 eV at 0 and 0.00 eV at −1.", "At a charge of 0 the defect can capture an electron from the conduction-band bottom, which frees 0.64 eV. The atoms then move, by 3.5 amu^½ Å in mass-weighted distance, and give 0.21 eV to phonons. Of that relaxation, 0.04 eV is the correction for the cell's size, mostly for the ions' polarisation beyond it. The motion and its forces are only those within the cell. By the forces that set off that motion, the phonons' mean energy is 20 meV. Any error in DD-RSH-CAM's gap passes into these energies. This hybrid's light, as it's calculated here, wasn't checked against measurement. In r²SCAN+rVV10 a larger supercell with four k-points makes the relaxation energy 26% lower. If the defect's level is nearly degenerate, those four can hide a real Jahn–Teller distortion, and that cell's value may itself be too low. Neither cell's value is known to be right. This capture's own is the first cell's, so it and the distance, Huang–Rhys factor, barrier and emission that go with it can't be trusted. The zero-phonon line doesn't depend on it."]}, "run_times": ["HSE06 single point, with a search for lower states, in our DFT code, 2 runs (48 atoms): 95 to 139 s each on 8 vCPUs (AMD EPYC, Intel Xeon).", "HSE06 relaxation, with a search for lower states, in our DFT code, 7 runs (48 atoms): 65 to 1,805 s each on 8 vCPUs (AMD EPYC, Intel Xeon).", "HSE06 band edges of the host in our DFT code (8 atoms): 8 s on 16 vCPUs (AMD EPYC).", "HSE06 relaxation of the host's own cell in our DFT code (8 atoms): 31 s on 8 vCPUs (Intel Xeon).", "HSE06 band edges of the host in our DFT code (8 atoms): 15 s on 8 vCPUs (AMD EPYC).", "DD-RSH-CAM single point, with a search for lower states, in our DFT code, 2 runs (48 atoms): 58 to 132 s each on 8 vCPUs (AMD EPYC).", "DD-RSH-CAM relaxation, with a search for lower states, in our DFT code, 7 runs (48 atoms): 64 to 1,048 s each on 8 vCPUs (AMD EPYC, Intel Xeon).", "DD-RSH-CAM band edges of the host in our DFT code (8 atoms): 11 s on 16 vCPUs (AMD EPYC).", "DD-RSH-CAM relaxation of the host's own cell in our DFT code (8 atoms): 18 s on 8 vCPUs (AMD EPYC).", "DD-RSH-CAM band edges of the host in our DFT code (8 atoms): 14 s on 8 vCPUs (AMD EPYC).", "HSE06 single point of a reference in our DFT code, 2 runs (2 to 4 atoms): 9 to 12 s each on 8 vCPUs (AMD EPYC).", "r²SCAN+rVV10 single point, with a search for lower states, in our DFT code, 4 runs (48 atoms): 34 to 215 s each on 8 vCPUs (AMD EPYC, Intel Xeon).", "r²SCAN+rVV10 single point of a reference in our DFT code, 2 runs (2 to 4 atoms): 6 to 8 s each on 8 vCPUs (AMD EPYC, Intel Xeon).", "G₀W₀ of the host in our DFT code (8 atoms): 25 s on 16 vCPUs (Intel Xeon).", "G₀W₀ of a doped supercell in our DFT code (48 atoms): 385 s on 16 vCPUs (Intel Xeon)."]}